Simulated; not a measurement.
{"material": "amorphous SiO₂/largely crystalline HfO₂ with an oxide layer of 75% Ce and 25% Ta", "family": "dipole layers between amorphous silica and largely crystalline hafnia", "design": {"dopant": "Ce", "codopant": "Ta", "share": 25}, "added_cations_1e14_per_cm2": {"Ce": 5.44, "Ta": 1.81}, "method": "Learned potentials made this structure. NEP89 quenched the two films, and PET-MAD relaxed them, and then, with every mass set to 25 u, melted the middle of the stack at 5000 K, held it at 3200 K for 4.5 ps, cooled it to 1400 K in 9 ps and then to 100 K, and relaxed it. r²SCAN at 500 eV (PAW, Γ point, dipole correction) then relaxed it for up to 12 steps, towards 0.12 eV/Å. Atoms tagged 0 stayed where the potentials put them, and those tagged 2 moved as one body. The undoped stacks' and crystalline oxides' values were calculated beforehand in the DFT code, with the same PAW files. A threshold shift is the vacuum step of a blank, which is the same stack with a layer of HfO₂, less this stack's.", "check_against_measurements": "This method missed its check: for six elements, differences between mean shifts were 0.32 V off, where 0.25 was allowed and predicting no change gives 0.44. That supports a large change's direction, and not its size. The other quantities are unchecked. No measured shift was compared for Ce.", "limits": "There is no silicon channel, gate metal or fixed charge, and the layer was put at the interface by hand. The potentials have no explicit long-range electrostatics. PET-MAD's energies favour large dipoles more than r²SCAN's do, so it probably exaggerates differences between layers. The slab's free faces can set its gap. The melt's height is fixed by an assumed volume for each oxide, which the added thickness mostly repeats.", "note": "This is one small glass. Its step scatters from glass to glass by 0.6 to 1.2 V, depending on the layer, so only the mean of many is a prediction. A state's shares are as the DFT code divides it among the atoms, and another division would give other shares.", "zero_of_the_shifts": "The blank only adds HfO₂ to HfO₂, which should shift nothing, yet its vacuum step lies 0.26 ± 0.05 V from that of the stack with no layer, for an unknown cause. So the zero of these shifts is unsure by about that much, and those from the blank were mostly more negative than the measured ones.", "threshold_shift_of_all_cells_V": {"mean": -0.373, "standard_error": 0.055, "cells": 120, "mean_from_the_stack_with_no_layer": -0.098}, "r2SCAN": {"vacuum_step_hafnia_less_silica_eV": -1.268, "slab_gap_eV": 0.261, "highest_filled_state_shares": {"O": 0.92, "Si": 0.06, "Hf": 0.0, "Ce": 0.01, "Ta": 0.0}, "lowest_empty_state_shares": {"O": 0.04, "Si": 0.0, "Hf": 0.0, "Ce": 0.96, "Ta": 0.0}, "threshold_shift_V": 0.52, "largest_force_left_eV_per_angstrom": 0.106, "dopants": {"Ce": {"effective_coordination_number": 4.39, "oxygen_bond_angstrom": 2.182, "share_of_its_oxygens_on_Si": 0.38, "share_of_its_oxygens_on_Hf": 0.38}, "Ta": {"effective_coordination_number": 5.04, "oxygen_bond_angstrom": 1.939, "share_of_its_oxygens_on_Si": 0.09, "share_of_its_oxygens_on_Hf": 0.55}}, "Si_O_Si_bridges": 43, "oxygens_on_one_Si": 10, "O_O_bonds": 0}, "structure_from_the_learned_potentials": {"cell_angstrom": [10.5, 10.5, 29.0], "elements": "O Si Si O Si Si O O O O O O O O Si Si O Si O O Si O Si O O O O O O O O O Si Si Si Si O Si O O O O O O O O O Si Si Si O O Si O Si Si Si O O Si O Si O O O O O O O O Si O O O O Hf O Hf Hf O O Hf O O Hf O O O O O O O O O Hf O O O O Hf Hf O Hf Hf Hf O O Hf O Hf O O Hf Hf Hf O Hf O Hf Hf O Hf O O O O O O O O O O O O Hf O O Hf O O Hf Hf O O Ce Ce O O O Ta O O O Ce O O O O Ce Ce O O O O Ta Ce O O O", "tags": "0011110101001001111010101000011110000011100111111000010001011110000010012121122121112112222211121212122112222122222112121111111221211112222112121111111111111111111111111", "positions_angstrom": [[3.792, 8.636, 7.529], [7.759, 6.128, 5.796], [9.767, 0.953, 9.175], [5.77, 9.392, 12.174], [10.494, 8.687, 8.76], [1.557, 10.206, 10.702], [2.529, 9.743, 5.6], [3.961, 5.366, 9.689], [0.84, 8.974, 7.403], [9.805, 7.261, 8.904], [9.82, 1.981, 7.931], [0.315, 0.647, 5.911], [5.029, 6.881, 12.085], [5.934, 2.507, 5.505], [5.158, 8.145, 8.27], [6.226, 0.416, 11.801], [6.203, 9.163, 18.136], [3.168, 1.273, 8.983], [5.249, 1.479, 12.543], [5.305, 6.587, 7.888], [8.751, 1.846, 11.785], [7.894, 6.068, 7.407], [5.425, 5.278, 12.31], [7.062, 10.428, 5.459], [6.526, 3.101, 9.539], [6.581, 5.103, 5.347], [7.075, 1.338, 7.657], [5.059, 8.904, 5.222], [7.426, 7.683, 5.387], [4.872, 8.255, 9.883], [0.65, 0.854, 10.02], [6.146, 0.596, 10.182], [7.494, 4.083, 10.432], [0.003, 4.905, 5.934], [1.467, 10.311, 6.684], [2.9, 5.617, 5.729], [6.392, 8.9, 7.527], [5.436, 4.038, 5.813], [2.461, 2.665, 12.505], [5.652, 4.794, 13.844], [8.69, 1.518, 10.178], [0.161, 3.307, 5.781], [8.515, 2.015, 5.608], [6.533, 5.123, 11.177], [1.111, 8.747, 10.004], [1.401, 10.0, 12.283], [2.986, 2.689, 9.827], [1.371, 8.784, 13.415], [6.114, 1.638, 8.934], [7.073, 1.446, 6.039], [10.377, 5.223, 7.533], [4.625, 1.343, 8.237], [3.629, 8.592, 5.893], [8.626, 4.87, 9.556], [6.535, 8.962, 5.888], [9.963, 1.967, 6.311], [4.356, 5.309, 8.152], [9.008, 2.406, 14.374], [9.2, 5.596, 5.213], [2.808, 3.579, 11.203], [3.035, 0.104, 10.143], [5.953, 8.053, 11.195], [9.432, 9.906, 8.801], [1.372, 5.433, 5.261], [4.016, 4.548, 5.142], [2.956, 5.472, 7.354], [5.168, 4.098, 7.428], [2.117, 0.875, 7.758], [8.125, 3.341, 11.73], [3.246, 7.139, 5.321], [9.157, 5.873, 8.386], [7.655, 7.757, 16.283], [4.242, 7.35, 23.859], [7.579, 2.773, 16.593], [0.744, 10.164, 23.814], [5.989, 10.465, 19.721], [4.274, 9.053, 20.073], [0.744, 3.544, 22.324], [4.244, 8.796, 22.337], [9.219, 1.245, 18.091], [5.996, 4.959, 21.842], [2.498, 5.126, 19.694], [0.48, 4.823, 14.526], [2.583, 6.517, 18.173], [4.243, 3.543, 22.326], [4.681, 3.276, 16.163], [2.266, 7.608, 12.68], [5.996, 10.209, 21.852], [0.743, 4.91, 23.799], [7.741, 10.163, 23.813], [7.746, 4.91, 23.799], [2.494, 4.958, 21.843], [7.729, 3.858, 20.248], [10.449, 8.162, 13.806], [2.524, 10.415, 19.684], [7.741, 2.106, 23.855], [0.293, 2.109, 16.292], [7.741, 7.35, 23.857], [6.01, 1.373, 18.222], [5.992, 6.206, 23.429], [7.815, 7.765, 18.424], [4.241, 2.104, 23.857], [0.744, 8.797, 22.339], [0.624, 2.622, 18.292], [7.666, 2.55, 18.698], [2.494, 2.429, 22.041], [9.494, 7.683, 22.047], [7.743, 8.797, 22.338], [9.492, 10.21, 21.857], [5.932, 5.309, 19.772], [5.992, 7.683, 22.046], [2.493, 10.21, 21.854], [9.492, 6.204, 23.429], [9.492, 0.962, 23.438], [2.493, 6.205, 23.429], [9.513, 9.003, 18.273], [9.5, 5.207, 19.731], [0.743, 2.106, 23.853], [9.475, 10.379, 19.717], [5.993, 0.958, 23.436], [0.738, 9.096, 20.21], [0.751, 7.73, 18.432], [2.426, 3.601, 18.216], [4.163, 1.12, 19.863], [0.733, 3.799, 20.159], [2.588, 1.561, 14.945], [7.73, 1.061, 20.1], [9.492, 2.431, 22.043], [4.247, 10.162, 23.811], [9.465, 6.479, 18.066], [4.244, 4.909, 23.799], [8.153, 5.214, 15.416], [4.234, 6.369, 20.01], [0.77, 7.52, 16.433], [4.162, 7.777, 18.401], [9.494, 4.958, 21.841], [5.991, 2.43, 22.042], [7.742, 3.545, 22.324], [2.494, 7.684, 22.047], [4.242, 3.81, 20.088], [4.315, 2.589, 18.297], [2.493, 0.96, 23.436], [7.758, 9.042, 20.171], [0.743, 7.35, 23.858], [6.345, 9.267, 15.769], [9.899, 6.636, 15.331], [0.833, 1.067, 19.542], [4.852, 0.458, 15.23], [8.088, 10.468, 15.666], [3.184, 10.458, 15.928], [6.039, 3.935, 18.289], [7.388, 7.746, 10.732], [3.014, 0.972, 17.588], [2.75, 6.687, 10.899], [1.75, 4.807, 11.068], [2.389, 9.063, 18.204], [2.125, 9.428, 14.723], [0.749, 6.307, 19.917], [6.386, 4.794, 16.073], [4.298, 2.55, 14.046], [7.712, 6.349, 19.903], [4.264, 8.764, 16.429], [9.456, 3.768, 18.316], [10.258, 1.872, 12.302], [8.903, 1.61, 16.003], [0.64, 2.902, 13.954], [5.872, 6.559, 18.007], [4.13, 4.323, 11.944], [7.718, 0.736, 12.391]]}, "structure_after_r2SCAN": {"cell_angstrom": [10.5, 10.5, 29.0], "elements": "O Si Si O Si Si O O O O O O O O Si Si O Si O O Si O Si O O O O O O O O O Si Si Si Si O Si O O O O O O O O O Si Si Si O O Si O Si Si Si O O Si O Si O O O O O O O O Si O O O O Hf O Hf Hf O O Hf O O Hf O O O O O O O O O Hf O O O O Hf Hf O Hf Hf Hf O O Hf O Hf O O Hf Hf Hf O Hf O Hf Hf O Hf O O O O O O O O O O O O Hf O O Hf O O Hf Hf O O Ce Ce O O O Ta O O O Ce O O O O Ce Ce O O O O Ta Ce O O O", "tags": "0011110101001001111010101000011110000011100111111000010001011110000010012121122121112112222211121212122112222122222112121111111221211112222112121111111111111111111111111", "positions_angstrom": [[3.792, 8.636, 7.529], [7.759, 6.128, 5.796], [9.717, 0.942, 9.164], [5.589, 9.376, 12.201], [10.478, 8.693, 8.743], [1.557, 10.251, 10.639], [2.529, 9.743, 5.6], [3.928, 5.442, 9.677], [0.84, 8.974, 7.403], [9.799, 7.262, 8.917], [9.82, 1.981, 7.931], [0.315, 0.647, 5.911], [4.869, 6.836, 11.998], [5.934, 2.507, 5.505], [5.158, 8.145, 8.27], [6.028, 0.401, 11.761], [5.851, 9.368, 17.745], [3.162, 1.297, 8.941], [5.002, 1.44, 12.443], [5.305, 6.587, 7.888], [8.616, 1.762, 11.781], [7.894, 6.068, 7.407], [5.265, 5.228, 12.158], [7.062, 10.428, 5.459], [6.507, 3.053, 9.536], [6.581, 5.103, 5.347], [7.075, 1.338, 7.657], [5.059, 8.904, 5.222], [7.426, 7.683, 5.387], [4.895, 8.277, 9.872], [0.618, 0.873, 9.979], [6.067, 0.52, 10.142], [7.473, 4.064, 10.39], [0.003, 4.905, 5.934], [1.467, 10.311, 6.684], [2.9, 5.617, 5.729], [6.392, 8.9, 7.527], [5.436, 4.038, 5.813], [2.203, 2.713, 12.339], [5.455, 4.769, 13.689], [8.597, 1.411, 10.169], [0.161, 3.307, 5.781], [8.515, 2.015, 5.608], [6.44, 5.058, 11.11], [1.108, 8.773, 9.972], [1.468, 10.028, 12.204], [2.91, 2.735, 9.703], [1.196, 8.799, 13.257], [6.105, 1.599, 8.926], [7.073, 1.446, 6.039], [10.377, 5.223, 7.533], [4.625, 1.343, 8.237], [3.629, 8.592, 5.893], [8.602, 4.877, 9.544], [6.535, 8.962, 5.888], [9.963, 1.967, 6.311], [4.356, 5.309, 8.152], [8.681, 2.568, 14.074], [9.2, 5.596, 5.213], [2.65, 3.602, 11.066], [3.038, 0.145, 10.108], [5.86, 8.031, 11.239], [9.405, 9.893, 8.764], [1.372, 5.433, 5.261], [4.016, 4.548, 5.142], [2.956, 5.472, 7.354], [5.168, 4.098, 7.428], [2.117, 0.875, 7.758], [8.174, 3.326, 11.644], [3.246, 7.139, 5.321], [9.157, 5.873, 8.386], [7.27, 7.893, 15.895], [3.879, 7.531, 23.481], [7.163, 2.915, 16.259], [0.382, 10.346, 23.436], [5.626, 10.646, 19.362], [3.872, 9.238, 19.652], [0.381, 3.726, 21.946], [3.882, 8.977, 21.959], [8.848, 1.421, 17.752], [5.634, 5.141, 21.465], [2.126, 5.352, 19.34], [0.198, 4.971, 14.21], [2.215, 6.78, 17.837], [3.881, 3.725, 21.949], [4.268, 3.434, 15.93], [2.16, 7.591, 12.644], [5.633, 10.391, 21.475], [0.38, 5.091, 23.422], [7.379, 10.345, 23.436], [7.383, 5.092, 23.422], [2.132, 5.14, 21.466], [7.378, 4.053, 19.884], [10.214, 8.229, 13.38], [2.157, 10.624, 19.302], [7.379, 2.287, 23.477], [-0.068, 2.288, 15.984], [7.379, 7.532, 23.48], [5.62, 1.582, 17.931], [5.63, 6.387, 23.052], [7.459, 7.963, 18.049], [3.879, 2.285, 23.48], [0.381, 8.979, 21.962], [0.301, 2.813, 17.976], [7.3, 2.718, 18.373], [2.132, 2.611, 21.664], [9.131, 7.864, 21.67], [7.381, 8.978, 21.96], [9.13, 10.391, 21.48], [5.584, 5.503, 19.43], [5.63, 7.864, 21.669], [2.13, 10.392, 21.477], [9.13, 6.386, 23.052], [9.129, 1.144, 23.061], [2.131, 6.387, 23.052], [9.151, 9.204, 17.88], [9.135, 5.387, 19.356], [0.381, 2.288, 23.476], [9.121, 10.56, 19.346], [5.63, 1.14, 23.058], [0.437, 9.265, 19.779], [0.359, 7.899, 18.017], [2.053, 3.87, 17.865], [3.797, 1.299, 19.577], [0.367, 3.99, 19.795], [2.227, 1.541, 14.756], [7.375, 1.237, 19.76], [9.13, 2.612, 21.666], [3.885, 10.343, 23.433], [9.102, 6.682, 17.717], [3.882, 5.091, 23.422], [7.845, 5.331, 15.168], [3.88, 6.554, 19.644], [0.391, 7.596, 16.042], [3.842, 7.938, 18.027], [9.132, 5.14, 21.464], [5.629, 2.612, 21.665], [7.38, 3.726, 21.947], [2.132, 7.866, 21.669], [3.871, 4.005, 19.742], [3.926, 2.785, 18.014], [2.131, 1.142, 23.059], [7.396, 9.223, 19.788], [0.381, 7.532, 23.48], [5.984, 9.415, 15.363], [9.526, 6.744, 14.882], [0.441, 1.263, 19.239], [4.48, 0.581, 15.228], [7.753, 10.632, 15.335], [2.754, 10.459, 15.865], [5.691, 4.118, 17.971], [7.336, 7.694, 10.996], [2.537, 1.264, 17.38], [2.622, 6.732, 10.825], [1.626, 4.86, 10.868], [2.039, 9.378, 17.625], [1.746, 9.443, 14.647], [0.376, 6.496, 19.531], [6.054, 4.962, 15.837], [3.974, 2.512, 13.949], [7.349, 6.547, 19.525], [3.941, 8.771, 16.062], [9.102, 3.94, 17.946], [10.107, 1.599, 12.316], [8.528, 1.777, 15.705], [0.369, 2.987, 13.77], [5.524, 6.736, 17.647], [3.966, 4.288, 11.826], [7.494, 0.741, 12.368]]}, "run_times": ["melt and quench of 2 cells with the learned potential PET-MAD, 64 runs (169 atoms): 2,068 to 5,326 s each on 4 vCPUs (AMD EPYC, Intel Xeon).", "r²SCAN relaxation, 127 runs (169 atoms): 461 to 5,617 s each on 16 vCPUs (AMD EPYC, Intel Xeon).", "HSE06 single point, 4 runs (169 atoms): 771 to 1,297 s each on 16 vCPUs (AMD EPYC, Intel Xeon)."]}